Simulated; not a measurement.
{"formula": "As2Te3", "space_group": "C2/m", "property": "a dopant's or impurity's charge states, levels and formation energy", "of": {"defect": "interstitial Ti"}, "series": ["Guests between the atoms in As2Te3 (C2/m)", "Ti between the atoms in different crystals"], "results": {"r²SCAN+rVV10": {"method": {"name": "r²SCAN+rVV10 supercell at one k-point, searched from several starting structures in PBEsol, corrected for its size, and set against HSE06's band edges", "program": "VASP 6.6.1 for the supercells and the alignment of the band edges, and our DFT code for the host's permittivities, gap in HSE06 and competing phases, with our own scripts for the search, the relaxations and the size correction", "known_error": "As it's run here, against 10 measured levels of interstitials (all in Si or Ge), this method was 0.08 eV off on average, or 7% of the gap (18% at worst), where guessing mid-gap is 27% off. Any that it didn't find in the gap (2) count as at its edge. That passed our mark. For impurities of all sorts it missed our pass mark in Ge, since it lacked over a fifth of the levels and it often mistook the change from one guest to another: 29 levels were 24% of the gap off on average, and mostly too high. The tests of the method as it's run here weren't blind: the calculation, and our rules for which values count, were refined after results on those cases had been seen, though nothing was fitted to them. Formation energies were checked only for 8 interstitial 3d metals in Si, and were 0.43 eV (16%) from measured ones on average, and mostly too low.", "formation_energies": "They are VASP's, and aren't shifted to our DFT code's, since no repeat in that code gave one. Only one of the host's elements is set by our DFT code's formation energy of the host. VASP's PAW files here are lighter, and on 247 binary compounds such files' formation energies differed from our DFT code's by 2% on average, but by up to 0.6 eV an ion in oxides."}, "values": {"stable_charges": null, "transition_levels": null, "formation_energy_with_fermi_level_at_valence_band_top_eV": null, "formation_energy_with_fermi_level_in_mid_gap_eV": null}}, "HSE06": {"method": {"name": "HSE06 supercell at one k-point, with the atoms relaxed from where r²SCAN+rVV10 left them after a search in PBEsol, and corrected for its size", "program": "Our DFT code, after the semilocal runs in VASP 6.6.1, with our own scripts for the search, the relaxations and the size correction", "known_error": "As it's run here, against 9 measured levels of interstitials (all in Si or Ge), this method was 0.13 eV off on average, or 12% of the gap (28% at worst), where guessing mid-gap is 26% off. Any that it didn't find in the gap (2) count as at its edge. That missed our pass mark, since it lacked over a fifth of the levels. It gave no value for 1 more. For impurities of all sorts it missed our pass mark in Ge, since it lacked over a fifth of the levels and it often mistook the change from one guest to another: 30 levels were 24% of the gap off on average, and mostly too high. The tests of the method as it's run here weren't blind: the calculation, and our rules for which values count, were refined after results on those cases had been seen, though nothing was fitted to them."}, "values": {"stable_charges": null, "transition_levels": null}}, "DD-RSH-CAM": {"method": {"name": "DD-RSH-CAM supercell at one k-point, with the atoms relaxed from where r²SCAN+rVV10 left them after a search in PBEsol, and corrected for its size", "program": "Our DFT code, after the semilocal runs in VASP 6.6.1, with our own scripts for the search, the relaxations and the size correction", "known_error": "As it's run here, against 9 measured levels of interstitials (all in Si or Ge), this method was 0.23 eV off on average, or 20% of the gap (54% at worst), and mostly too high, where guessing mid-gap is 26% off. Any that it didn't find in the gap (2) count as at its edge. That missed our pass mark, since it lacked over a fifth of the levels. It gave no value for 1 more. For impurities of all sorts it missed our pass mark in Ge, since it lacked over a fifth of the levels and it often mistook the change from one guest to another: 30 levels were 23% of the gap off on average, and mostly too high. The tests of the method as it's run here weren't blind: the calculation, and our rules for which values count, were refined after results on those cases had been seen, though nothing was fitted to them."}, "values": {"stable_charges": null, "transition_levels": null}}}, "explaining_quantities": {"about": "These are for the first supercell, and the charges that came out stable, except those whose energy is only an estimate. Each functional relaxes from the last one's structure, and stops once it's predicted to gain under 8 meV more (16 in r²SCAN, after its first step), so distances may be a few hundredths of an Å off its own minimum, or still the last one's. One k-point can split bonds that should be equal, by as much as 6% for a soft centre in a narrow gap, and so a splitting of that size doesn't show a real distortion. A guest's move off its site may be false too. Orbitals are Kohn–Sham ones at the supercell's one k-point, which misses the band edges, and count from that functional's own valence-band top with no correction for the cell's charge, so they aren't transition levels. The nearest atoms needn't all be bonded.", "host_band_edges_on_r²SCAN+rVV10's_structure_with_the_mean_potentials_aligned": {"r²SCAN+rVV10": {"valence_band_top_eV": 0.0}, "HSE06": {"valence_band_top_eV": -0.15, "conduction_band_bottom_eV": 0.61}}, "r²SCAN+rVV10": {"moments_and_shares": "within VASP's atomic spheres", "by_charge": {"+4": {"is_settled": false, "nearest_atoms_Å": {"Te": [2.66, 2.81, 2.81], "As": [2.67, 2.67, 2.93]}, "largest_move_of_a_host_atom_Å": 0.89, "the_cell's_moment_μB": 0, "highest_filled_orbital": {"percent_on_the_guest": 1}, "lowest_empty_orbital": {"percent_on_the_guest": 35}}, "0": {"is_settled": false, "nearest_atoms_Å": {"As": [2.66], "Te": [2.66, 2.67, 2.86, 2.87]}, "largest_move_of_a_host_atom_Å": 0.81, "the_cell's_moment_μB": 0, "highest_filled_orbital": {"eV": 0.09, "percent_on_the_guest": 25}, "lowest_empty_orbital": {"eV": 0.57, "percent_on_the_guest": 1}}}}, "HSE06": {"moments_and_shares": "Hirshfeld's and Voronoi's, in our DFT code", "by_charge": {"+4": {"is_settled": false, "nearest_atoms_Å": {"Te": [2.64, 2.81, 2.81], "As": [2.67, 2.67, 2.97]}, "largest_move_of_a_host_atom_Å": 0.92, "the_cell's_moment_μB": 0, "highest_filled_orbital": {"eV": -0.22, "percent_on_the_guest": 0}, "lowest_empty_orbital": {"eV": 0.68, "percent_on_the_guest": 19}}, "0": {"is_settled": false, "nearest_atoms_Å": {"As": [2.64], "Te": [2.65, 2.65, 2.83, 2.84]}, "largest_move_of_a_host_atom_Å": 0.83, "the_cell's_moment_μB": 0, "highest_filled_orbital": {"eV": 0.05, "percent_on_the_guest": 17}, "lowest_empty_orbital": {"eV": 0.86, "percent_on_the_guest": 1}}, "-4": {"is_settled": false, "nearest_atoms_Å": {"Te": [2.84, 2.84, 2.89], "As": [2.68]}, "largest_move_of_a_host_atom_Å": 0.75, "the_cell's_moment_μB": 0, "highest_filled_orbital": {"eV": 0.25, "percent_on_the_guest": 2}, "lowest_empty_orbital": {"eV": 1.01, "percent_on_the_guest": 8}}}}, "DD-RSH-CAM": {"moments_and_shares": "Hirshfeld's and Voronoi's, in our DFT code", "by_charge": {"+4": {"is_settled": false, "nearest_atoms_Å": {"Te": [2.65, 2.8, 2.8], "As": [2.66, 2.67, 2.95]}, "largest_move_of_a_host_atom_Å": 0.92, "the_cell's_moment_μB": 0, "highest_filled_orbital": {"eV": -0.21, "percent_on_the_guest": 0}, "lowest_empty_orbital": {"eV": 0.53, "percent_on_the_guest": 17}}, "+3": {"is_settled": false, "nearest_atoms_Å": {"Te": [2.74, 2.76, 2.76], "As": [2.68, 2.68]}, "largest_move_of_a_host_atom_Å": 0.42, "the_cell's_moment_μB": 1, "moment_on_the_guest_μB": 0.54, "highest_filled_orbital": {"eV": 0.17, "percent_on_the_guest": 20}, "lowest_empty_orbital": {"eV": 0.68, "percent_on_the_guest": 6}}, "0": {"is_settled": false, "nearest_atoms_Å": {"As": [2.64], "Te": [2.66, 2.66, 2.82, 2.87]}, "largest_move_of_a_host_atom_Å": 0.83, "the_cell's_moment_μB": 0, "highest_filled_orbital": {"eV": 0.03, "percent_on_the_guest": 16}, "lowest_empty_orbital": {"eV": 0.71, "percent_on_the_guest": 1}}, "-4": {"is_settled": false, "nearest_atoms_Å": {"As": [2.7], "Te": [2.83, 2.83, 2.87]}, "largest_move_of_a_host_atom_Å": 0.75, "the_cell's_moment_μB": 0, "highest_filled_orbital": {"eV": 0.22, "percent_on_the_guest": 2}, "lowest_empty_orbital": {"eV": 0.81, "percent_on_the_guest": 7}}}}}, "structure": {"host": {"relaxed_in": "r²SCAN+rVV10", "relaxed_by": "our DFT code", "cell": {"a": 14.613, "b": 4.022, "c": 9.989, "beta": 94.73}, "sites": [["As", "4i", 0.1175, 0, 0.4386], ["As", "4i", 0.2951, 0, 0.8586], ["Te", "4i", 0.1283, 0, 0.9679], ["Te", "4i", 0.2785, 0, 0.3361], ["Te", "4i", 0.4653, 0, 0.7121]], "starting_structure": "a measured one from the Crystallography Open Database"}, "defect_in_r²SCAN+rVV10": {"supercell_vectors_Å": [[-0.856, 0.0, 9.952], [7.307, -10.054, 0.024], [7.307, 10.054, 0.024]], "the_16_nearest_atoms_from_the_guest_by_charge_Å": {"+4, not settled": [["Te", -0.4, -0.01, -2.59], ["Te", 2.07, -0.01, 1.67], ["As", 1.0, -2.39, -0.65], ["As", 1.01, 2.39, -0.65], ["Te", -1.88, -1.76, 1.12], ["Te", -1.87, 1.76, 1.15], ["As", -0.43, 0.01, 2.89], ["As", 2.21, -0.01, -3.54], ["Te", 3.38, -2.07, -1.73], ["Te", 3.39, 2.07, -1.74], ["Te", -4.1, 0.01, -1.65], ["Te", 1.49, -4.07, 1.37], ["Te", 1.53, 4.07, 1.36], ["Te", -0.16, 4.03, -2.37], ["Te", -0.16, -4.03, -2.38], ["As", -1.03, -4.08, 2.12]], "0, not settled": [["As", -1.87, 1.71, 0.69], ["As", -1.88, -1.72, 0.68], ["Te", 1.64, 2.09, -0.2], ["As", 0.63, 0.0, -2.59], ["Te", 1.65, -2.09, -0.2], ["Te", 0.51, 0.0, 2.81], ["Te", -2.61, 0.0, -1.18], ["As", 3.05, -0.01, 2.17], ["Te", -0.33, -2.06, -3.97], ["Te", -0.33, 2.06, -3.98], ["As", 0.68, -3.95, -2.06], ["As", 0.66, 3.94, -2.08], ["Te", -2.04, 3.99, -0.8], ["Te", -2.04, -4.0, -0.81], ["Te", 3.16, 0.0, -3.3], ["Te", -3.47, -0.01, 3.49]]}}}, "notes": {"on all the methods": ["Charges from +4 to −4 were calculated, in a supercell of 50 atoms whose images lie 10.0 Å apart. There, at one mean-value k-point, away from Γ, VASP relaxed 79 defect structures with PBEsol, and then, with r²SCAN+rVV10, the best at each charge that the defect held. A relaxation stops, often at its first step in the second functional, once it is predicted to gain under 4 meV more in the first or 8 meV in the second (16 after its first step), and that gain is counted. One that runs out of steps may have up to 50 meV left. The size correction (after Kumagai and Oba) uses a static permittivity of 21 to 140 by axis.", "Only its likeliest places were calculated, so a lower one may have been missed.", "A guest that takes a host atom's site, and leaves that atom between the others, can count as this defect too, but the search often misses such forms. The values aren't compared with those of the two as separate defects, which may cost less.", "Only the nearest neighbours are listed, so longer bonds may be left out.", "Every value leaves out spin–orbit coupling, which in r²SCAN+rVV10 narrows the host's gap by 0.14 eV (26%).", "The host was relaxed with its symmetry kept. On a coarser k-mesh that both codes took, VASP's gap with the supercell's PAW files differs from our DFT code's in HSE06 by −0.042 eV (−5.5%), and in DD-RSH-CAM by −0.019 eV (−3.1%). The conduction-band bottom is set by our DFT code's gap, so depths below it from VASP's cells would change by as much against VASP's own.", "DD-RSH-CAM's share of exact exchange comes from the electronic permittivity in r²SCAN, and wasn't made self-consistent. Fitted to the screening in the random-phase approximation on r²SCAN's bands, its inverse range is 1.20 Å⁻¹.", "The search can miss a lower structure. In the quickest 59 settled defects of a random sample, twelve further random starting structures at each charge that they held lowered the least energy at some Fermi level by over 0.1 eV in 8, in r²SCAN's first supercell, and by up to 1.3 eV (26% of that gap). This record's search had no such random structures.", "These energies are the first supercell's alone, at one k-point. ", "To scale any error here, 0.1 eV is 13% of this crystal's gap in HSE06. The tests and other runs of ours that the methods' notes cite mostly used earlier builds of the programs."], "on r²SCAN+rVV10": ["The band edges are HSE06's, by our DFT code, 0.8 eV apart, with the top placed by VASP. Aligned by the mean electrostatic potential, HSE06's valence-band top lies 0.15 eV below r²SCAN+rVV10's, and its conduction-band bottom 0.09 eV above r²SCAN+rVV10's, whose gap is 0.52 eV with the supercell's settings. Unless it is said below, a deep level stays put while those edges move, so its depth changes by that edge's shift.", "The defect's levels aren't settled, since at a charge of +2 and −4 a rearrangement reached the far half of the cell. Started from the same rearrangement, the perfect supercell gains nothing that matters in PBEsol, so the rearrangement is the defect's own, and reaches too far for this cell.", "The study goes on without counting those runs of the defect, so none of the numbers below is settled. As the Fermi level rises through the gap, the defect's charge goes from +4 to 0. (+4/0) lies 0.49 eV above the valence-band top and 0.27 eV below the conduction-band bottom. It takes more than one electron at once (negative U), and there the charge +3 lies 0.14 eV higher, +2 lies 0.27 eV higher and +1 lies at most 0.49 eV higher (as 0 with a free hole).", "Formation energy, not settled: 1.45 eV with the Fermi level in mid-gap (−0.07 eV at the valence-band top and 1.89 eV at the conduction-band bottom), under the conditions of growth that favour the defect most, with a chemical potential, counted from the element at 0 K, of −2.48 eV for Ti, in equilibrium with elemental As and solid TiTe₂ from the Materials Project. Where the energy is below zero, the defect would form until it had moved the Fermi level.", "At a charge of +4, +3, +2, 0, −2 and −4 at least one starting structure didn't settle, or moved atoms too far out for this cell, and is left out. Where Ti has a partly filled d or f shell, its levels are less sure, since r²SCAN misplaces such a shell.", "These further numbers aren't settled. States at a charge of +2 and −4 aren't counted, since a rearrangement reached the far half of the cell. If they are counted, then by r²SCAN+rVV10's own states, at +4, +3, +2, +1, 0, −1, −2, −3 and −4, (+4/+2) lies 0.37 eV below the conduction-band bottom, (+2/0) lies 0.17 eV below the conduction-band bottom and (0/−4) lies 0.14 eV below the conduction-band bottom. A carrier in a wide orbital is counted from its band edge there, and moves with it from r²SCAN to HSE06. The energy of so spread an electron depends on the cell. At its one k-point, the perfect crystal's lowest empty level lies 0.09 eV above the conduction-band bottom.", "The chemical potentials rest on energies at 0 K in r²SCAN+rVV10, by our DFT code, of the elements, the host and any competing phases, each relaxed within its symmetry and searched for lower magnetic states in small cells. Those phases were picked from lists of known and predicted crystals by earlier calculations and learned potentials' estimates, so one may have been missed. Unmeasured cells that seem to be only the host with a little of the guest weren't counted."], "on HSE06": ["The defect's levels aren't settled, since at a charge of +2 and −4 a rearrangement reached the far half of the cell. Started from the same rearrangement, the perfect supercell gains nothing that matters in PBEsol, so the rearrangement is the defect's own, and reaches too far for this cell. The study goes on without counting those runs of the defect, so none of the numbers below is settled.", "Our DFT code then relaxed the perfect cell and nine of the defect's structures in HSE06, on the same lattice but without dispersion forces. The perfect cell's atoms moved by up to 0.03 Å, which gained 0.08 eV, and the defect's structures were given the same moves beforehand. The valence-band top and the gap of 0.73 eV are HSE06's by our DFT code for the crystal's own cell, whose atoms were relaxed likewise, but on a k-mesh and with its symmetry kept. That narrowed the gap by 0.03 eV.", "At each structure's end our DFT code searched for a lower electronic state, with the net spin free. The atoms were held in that search, so it can miss a state that is lower only once they have moved. For the states that count it found none more than 0.03 eV lower.", "As the Fermi level rises through the gap, the defect's charge goes from +4 to 0, then −4. (+4/0) lies 0.51 eV above the valence-band top and 0.22 eV below the conduction-band bottom. It takes more than one electron at once (negative U), and there the charge +3 lies 0.01 eV higher, +2 lies 0.09 eV higher and +1 lies 0.31 eV higher by a hydrogen-like estimate. (0/−4) isn't settled: at a charge of −1, a further hole may well be held like the one before it, but this method can't show by how much. The charge of 0 may not be stable at all, since the state at a charge of −3 may lie lower.", "Counting from the valence-band top, the study from r²SCAN+rVV10's energies, in HSE06's gap of 0.76 eV on r²SCAN's structure, has (+4/0) at 0.49 eV.", "The defect's own relaxation in HSE06 gained 0.04 eV at +4, 0.03 eV at +3, 0.04 eV at +2, 0.06 eV at +1, 0.04 eV at 0 and 0.14 eV at −4.", "At a charge of +3 the defect can capture a hole from the valence-band top, which frees 0.52 eV. Its luminescence isn't settled, since its levels aren't, so these numbers are only for information. The atoms then rearrange, by 20.4 amu^½ Å in mass-weighted distance, and give 0.14 eV to phonons, so the emission peaks at 0.38 eV. Of that relaxation, 0.12 eV is the correction for the cell's size, mostly for the ions' polarisation beyond it. The motion and its forces are only those within the cell. An atom moves by 1.5 Å or more, even to the nearest copy of the final structure. They relax too little within the cell for the phonons' energy to be told from noise, but by a classical estimate the band is 0.20 eV wide at half its height at 300 K. As it came, that energy is 25 meV, for a Huang–Rhys factor of 5.5, which is only for information. The two states' parabolas cross 0.27 eV up, which is the classical barrier to capture without light. Any error in HSE06's gap passes into these energies. This capture is at the level (+4/+3), 0.52 eV above the valence-band top and 0.21 eV below the conduction-band bottom. That isn't among the levels above, since the state at a charge of +3 misses being stable by 0.01 eV where it comes nearest.", "At a charge of +4, +3, +2, 0, −2 and −4 at least one starting structure didn't settle, or moved atoms too far out for this cell, and is left out. Where Ti has a partly filled d or f shell, its levels are less sure, since its starting structures and spins come from semilocal functionals, and a hybrid too can misplace such a shell. The search stops at a charge of −4, though the defect may have room for more electrons. So a level may be missing where the Fermi level is high.", "These further numbers aren't settled. States at a charge of +2 and −4 aren't counted, since a rearrangement reached the far half of the cell before the hybrid's own relaxation. If they are counted, then by HSE06's own states, at +4, +3, +2, +1, 0 and −4, (+4/+2) lies 0.32 eV above the valence-band top, and (+2/−4) lies 0.10 eV below the conduction-band bottom."], "on DD-RSH-CAM": ["The defect's levels aren't settled, since at a charge of +2 and −4 a rearrangement reached the far half of the cell. Started from the same rearrangement, the perfect supercell gains nothing that matters in PBEsol, so the rearrangement is the defect's own, and reaches too far for this cell. The study goes on without counting those runs of the defect, so none of the numbers below is settled.", "Our DFT code then relaxed the perfect cell and nine of the defect's structures in DD-RSH-CAM, on the same lattice but without dispersion forces. The perfect cell's atoms moved by up to 0.02 Å, which gained 0.01 eV, and the defect's structures were given the same moves beforehand. The valence-band top and the gap of 0.60 eV are DD-RSH-CAM's by our DFT code for the crystal's own cell, whose atoms were relaxed likewise, but on a k-mesh and with its symmetry kept. That hardly changed the gap. DD-RSH-CAM's share of exact exchange falls from 100% at short range to 3% at long range, which is the inverse of the crystal's electronic permittivity, and is half way between at 0.4 Å.", "At each structure's end our DFT code searched for a lower electronic state, with the net spin free. The atoms were held in that search, so it can miss a state that is lower only once they have moved. For the states that count it found none more than 0.03 eV lower.", "As the Fermi level rises through the gap, the defect's charge goes from +4 to +3, then 0, then −4. (+4/+3) lies 0.36 eV above the valence-band top and 0.25 eV below the conduction-band bottom. (+3/0) lies 0.40 eV above the valence-band top and 0.20 eV below the conduction-band bottom. It takes more than one electron at once (negative U), and there the charge +2 lies 0.09 eV higher and +1 lies 0.29 eV higher by a hydrogen-like estimate. (0/−4) isn't settled: at a charge of −1, a further hole may well be held like the one before it, but this method can't show by how much. The charge of 0 may not be stable at all, since the state at a charge of −3 may lie lower.", "Counting from the valence-band top, the study from r²SCAN+rVV10's energies, in HSE06's gap of 0.8 eV, has (+4/0) at 0.49 eV. That puts (+4/0) 0.27 eV below HSE06's conduction-band bottom.", "The defect's own relaxation in DD-RSH-CAM gained 0.02 eV at +4, 0.03 eV at +3, 0.02 eV at +2, 0.06 eV at +1, 0.03 eV at 0 and 0.04 eV at −4.", "At a charge of +3 the defect can capture a hole from the valence-band top, which frees 0.36 eV. Its luminescence isn't settled, since its levels aren't, so these numbers are only for information. The atoms then rearrange, by 20.4 amu^½ Å in mass-weighted distance, and give 0.13 eV to phonons, so the emission peaks at 0.23 eV. Of that relaxation, 0.12 eV is the correction for the cell's size, mostly for the ions' polarisation beyond it. The motion and its forces are only those within the cell. An atom moves by 1.5 Å or more, even to the nearest copy of the final structure. They relax too little within the cell for the phonons' energy to be told from noise, but by a classical estimate the band is 0.19 eV wide at half its height at 300 K. The two states' parabolas cross 0.10 eV up, which is the classical barrier to capture without light. Any error in DD-RSH-CAM's gap passes into these energies.", "At a charge of +4, +3, +2, 0, −2 and −4 at least one starting structure didn't settle, or moved atoms too far out for this cell, and is left out. Where Ti has a partly filled d or f shell, its levels are less sure, since its starting structures and spins come from semilocal functionals, and a hybrid too can misplace such a shell. The search stops at a charge of −4, though the defect may have room for more electrons. So a level may be missing where the Fermi level is high.", "These further numbers aren't settled. States at a charge of +2 and −4 aren't counted, since a rearrangement reached the far half of the cell before the hybrid's own relaxation. If they are counted, then by DD-RSH-CAM's own states, at +4, +3, +2, +1, 0 and −4, (+4/+2) lies 0.23 eV above the valence-band top, and (+2/−4) lies 0.08 eV below the conduction-band bottom."]}, "run_times": ["HSE06 single point, with a search for lower states, in our DFT code, 2 runs (50 to 51 atoms): 313 to 383 s each on 8 vCPUs (AMD EPYC, Intel Xeon).", "HSE06 relaxation, with a search for lower states, in our DFT code, 11 runs (50 to 51 atoms): 403 to 4,112 s each on 8 vCPUs (AMD EPYC, Intel Xeon).", "HSE06 band edges of the host in our DFT code, 2 runs (10 atoms): 56 to 106 s each on 16 vCPUs (Intel Xeon).", "HSE06 relaxation of the host's own cell in our DFT code (10 atoms): 131 s on 8 vCPUs (Intel Xeon).", "DD-RSH-CAM single point, with a search for lower states, in our DFT code, 2 runs (50 to 51 atoms): 293 to 713 s each on 8 vCPUs (Intel Xeon).", "DD-RSH-CAM relaxation, with a search for lower states, in our DFT code, 10 runs (50 to 51 atoms): 542 to 3,060 s each on 8 vCPUs (AMD EPYC, Intel Xeon).", "DD-RSH-CAM band edges of the host in our DFT code, 2 runs (10 atoms): 115 to 121 s each on 16 vCPUs (Intel Xeon).", "DD-RSH-CAM relaxation of the host's own cell in our DFT code (10 atoms): 118 s on 8 vCPUs (Intel Xeon)."]}